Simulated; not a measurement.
{"formula": "HfTi4Ir", "space_group": "C2/m", "property": "Mössbauer parameters", "of": {"nucleus": "193Ir"}, "method": {"name": "r²SCAN", "program": "dft", "known_error": "These runs use the DFT code's usual PAW data, as the ground state did."}, "notes": ["The hyperfine field rests on the calculated magnetic order, leaves out its orbital and dipolar parts, which can be as large, and isn't given as a value. It has hardly been tested at this nucleus, and may be several times off.", "Spin–orbit coupling is left out, which can move the gradients at and beside Hf and Ir. In our tests it moved some heavy elements' by next to nothing, and Bi's in Bi₂Se₃ by over half.", "The gradients are those of the magnetic state, whose order, uneven filling of the orbitals or slight distortion can give a site a gradient or an asymmetry that the structure's symmetry forbids."], "caution": "The crystal's structure or ground state is in some doubt; see the notes after the results.", "values": {"sites": {"Ir": {"isomer_shift_mm_per_s": 2.04, "quadrupole_splitting_mm_per_s": -1.16, "Vzz_1e21_V_per_m2": -7.09, "asymmetry": 0.63, "Vzz_axis": "along b", "contact_hyperfine_field_T": null}}}, "structure": {"cell": {"a": 9.764, "b": 4.545, "c": 5.52, "beta": 123.05}, "sites": [["Hf", "2a", 0, 0, 0], ["Ti", "4i", 0.3008, 0, 0.6547], ["Ti", "4i", 0.3437, 0, 0.1826], ["Ir", "2c", 0, 0, 0.5]], "relaxed_in": "r²SCAN", "starting_structure": "a calculated one from the Alexandria database"}, "ground_state": {"method": "r²SCAN", "program": "dft", "energy_above_hull_meV_per_atom": 19, "magnetic_order": "antiferromagnetic", "kind_of_order_is_decided_in_this_method": false}, "notes_on_the_results": {"notes": ["The parameters are for atoms at rest. Velocities are for the γ ray of 73 keV. The splitting has the sign of eQVzz, for the ground level's tabulated quadrupole moment Q of +751 mb (Stone, IAEA, INDC(NDS)-0833, 2021).", "At Ir the calculation gives a contact hyperfine field of zero.", "By Löwdin's projections in the DFT code, Ir's d orbitals hold 7.96 electrons, and dxy + dx²−y² − (dxz + dyz)/2 − dz² is −0.03, with z along the axis of Vzz. These counts move charge from anions to cations, so they compare only between sites with like neighbours, and to about 0.03 electron. A positive imbalance makes Vzz more positive, but uneven p orbitals, which aren't counted, often outweigh it.", "The isomer shift is against Ir metal, from the density at the nucleus by a straight line that is fitted to the measured shifts of 7 sites. So few sites make the known error itself unsure, and five of them are complex ions, which we calculated in salts of our own choice.", "The remaining notes are on the crystal's structure and ground state.", "The magnetic order is undecided, since the lowest states are too close to rank with confidence. DFT often gives a metal weak moments that the real one lacks, so this one's may not be real."]}, "run_times": {"this_property": ["r²SCAN single point with electric field gradients (6 atoms, 3,888 k-points, spin-polarised): 3.6 min on 16 vCPUs (Intel Xeon).", "r²SCAN single point with electric field gradients on a coarser k-mesh as a check (6 atoms, 1,944 k-points, spin-polarised): 2.7 min on 16 vCPUs (Intel Xeon).", "r²SCAN single point (6 atoms, 864 k-points, spin-polarised): 92 s on 16 vCPUs (AMD EPYC).", "Together these used 2.1 vCPU-hours."]}}